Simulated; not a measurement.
{"step": "BHCl2* → BCl2* + H*", "face": "Ru(0001)", "about": "Part of a network of reactions for the thermal atomic layer deposition of Ru on itself. The slab was cut from the crystal at rev-vdW-DF2's lattice (a = 2.711, c = 4.276 Å), and is 6.4 Å thick, with its lowest 50% of atoms held. In rev-vdW-DF2's tests of this slab with Cl, CO and an adatom, a finer k-mesh than the energies' moved an energy of adsorption by up to 0.01 eV (0.5%), a wider cell (where the site was the same) by 0.01 eV (0.6%), and more held layers by 0.07 eV (3.3%), where the percentages are of those energies' mean size.", "method": "Plane-wave PAW DFT in our DFT code. rev-vdW-DF2 made the structures and vibrations, from starts that learned potentials proposed, and r²SCAN+rVV10, optB88-vdW and RPBE are single points on those structures. optB88-vdW is close kin to rev-vdW-DF2, so their agreement shows little, and RPBE has no dispersion, so it binds large fragments too weakly. A star marks what is adsorbed. Each fragment is alone in its cell on a clean face, where a film that grows is crowded and rough. Energies are electronic, with no zero-point energy unless they say so. The slab is Ru64, with its lowest 32 atoms held, in a cell of 1.02 nm² by 22.5 Å, with a dipole correction. Its k-mesh is 2×2 shifted for structures and 3×3 shifted for energies, which are extrapolated from a Gaussian smearing of 0.2 eV. Each energy had a search for lower electronic states. rev-vdW-DF2's also tested for a magnet, and the other methods have spin only where it found one. Wavenumbers are with the slab held still, so by the reduced mass the stretch of a bond to one of its atoms is too low, by up to about half where that atom is much the lighter. Reactants and products are each at their lowest found, and apart, from runs that aren't among those timed here. Free molecules and solids were relaxed in rev-vdW-DF2 too, in cells and meshes of their own, and each method has one cutoff for them and the slab. Atoms count as bonded within 1.22 times the sum of their covalent radii plus 0.1 Å, and hollows of different stacking aren't told apart.", "search": "The learned potential PET-MAD began 18 scans and 40 guesses with the bonds half made, and refined the lowest, which it also tried at 24 other places. Another learned potential climbed from 32 copies of the lowest tops. DFT tried 2 of the lowest paths, and a lower one may exist. Moves between sites and conformers are taken to be faster than the step. One calculator jumped between all these structures, which is the likely cause of any warning on its trajectory's energy.", "known_errors": ["Against 15 barriers of small molecules on Ru, Rh, Ir and NiAl, derived from measurements (three are those of functionals that match molecular beams, one of them RPBE), the mean absolute error was 0.41 eV (46% of the mean size) in rev-vdW-DF2, 0.50 (55%) in r²SCAN+rVV10, 0.35 (39%) in optB88-vdW and 0.16 (18%) in RPBE. On average rev-vdW-DF2 put the 7 from the gas 0.56 eV (77%) too low, the 5 splittings on the surface 0.29 eV (31%) too low and the 3 recombinations 0.28 eV (22%) too high. In rev-vdW-DF2, 29 differences between them of over 0.2 eV (0.87 on average) were 58% off, and 86% had the right sign. So rev-vdW-DF2 missed our pass mark (0.2 eV and 25%, with differences under 50% off and 85% right in sign). RPBE met it. Trends between faces are barely tested. No measured case had a halogen, a precursor or a large ligand, or was on Mo or a silicide.", "A random 162 steps were searched again on PET-MAD alone, about three times as hard and from another seed. In rev-vdW-DF2 its top was over 0.1 eV lower (about 14% of a typical barrier) in 24, and that much higher in 11. Only 10 of the lower ones were converged saddles that lead to the products, and those were at most 0.5 eV lower.", "As a test of the program alone, VASP made r²SCAN+rVV10 single points on the same structures for 1099 steps of smaller fragments without spin. Its barriers differed from our DFT code's by a mean 0.004 eV (0.6% of their mean size), and by at most 0.03."], "outcome": "The top is a saddle that was converged on DFT's forces, with a negative curvature along its mode. DFT relaxations from its two sides gave the structures before and after it. Those could stop at 0.05 eV/Å, so either may be a shelf and no true minimum.", "top_above_the_reactants_eV": {"rev-vdW-DF2": 0.17, "r²SCAN+rVV10": 0.16, "optB88-vdW": 0.18, "RPBE": 0.17, "range": "0.02 eV, 12% of their mean size (0.02 eV without RPBE)"}, "top_above_the_free_molecule_eV": {"rev-vdW-DF2": -1.98, "r²SCAN+rVV10": -2.38, "optB88-vdW": -1.81, "RPBE": -0.87, "range": "1.51 eV, 86% of their mean size (0.57 eV without RPBE)", "signs": "agree"}, "reaction_energy_eV": {"rev-vdW-DF2": 0.03, "r²SCAN+rVV10": 0.03, "optB88-vdW": 0.06, "RPBE": 0.05, "range": "0.03 eV, of values near zero (0.03 eV without RPBE)", "signs": "too near zero to tell"}, "rates": {"about": "By transition-state theory, at kT/h over the highest in free energy of the top and the two sides, with no tunnelling, diffusion or count of equivalent paths. Where two fragments meet, a constant is per site, and is to be multiplied by both coverages. The adsorbate's atoms vibrate harmonically on a rigid slab, with imaginary modes and those under 50 cm⁻¹ raised to that, which understates the entropy of what is loosely bound.", "°C": [200, 300, 400], "forward": {"rev-vdW-DF2_zero_point_change_to_the_top_eV": -0.09, "rev-vdW-DF2_prefactor_over_the_top_at_300_°C_per_s": "1.6e+13", "log10_rate_constant_per_s": {"rev-vdW-DF2": [12.3, 12.5, 12.7], "r²SCAN+rVV10": [12.4, 12.6, 12.8], "optB88-vdW": [12.2, 12.4, 12.6], "RPBE": [12.2, 12.5, 12.7], "range": [0.2, 0.2, 0.2], "range_without_RPBE": [0.2, 0.2, 0.2]}}, "backward": {"rev-vdW-DF2_zero_point_change_to_the_top_eV": -0.02, "rev-vdW-DF2_prefactor_over_the_top_at_300_°C_per_s": "1.1e+13", "log10_rate_constant_per_s": {"rev-vdW-DF2": [11.8, 12.1, 12.3], "r²SCAN+rVV10": [11.9, 12.2, 12.3], "optB88-vdW": [12.0, 12.2, 12.4], "RPBE": [12.0, 12.2, 12.4], "range": [0.2, 0.1, 0.1], "range_without_RPBE": [0.2, 0.1, 0.1]}}, "from_the_gas": {"about": "Of an ideal gas that is trapped at every collision, and then either leaves or takes this step, on 15 sites a nm².", "collisions_per_site_and_s_at_10_Pa": [8900.0, 8100.0, 7400.0], "log10_chance_per_collision": {"rev-vdW-DF2": [0.0, 0.0, 0.0], "r²SCAN+rVV10": [0.0, 0.0, 0.0], "optB88-vdW": [0.0, 0.0, 0.0], "RPBE": [0.0, 0.0, 0.0], "range": [0.0, 0.0, 0.0], "range_without_RPBE": [0.0, 0.0, 0.0]}}}, "in_rev-vdW-DF2": {"apart": {"BHCl2*": "Cl to 1 Ru (×2); B to 3 Ru; H to 1 Ru", "BCl2*": "Cl to 1 Ru (×2); B to 3 Ru", "H*": "H to 3 Ru"}, "along_the_path": {"before": {"eV_against_the_top_on_the_structures_mesh": -0.18, "parting_B2–H3_Å": 1.34, "bonded": "Cl to 1 Ru (×2); B to 3 Ru; H to 1 Ru"}, "top": {"eV_against_the_top_on_the_structures_mesh": 0.0, "parting_B2–H3_Å": 2.01, "bonded": "Cl to 1 Ru (×2); B to 3 Ru; H to 1 Ru"}, "after": {"eV_against_the_top_on_the_structures_mesh": -0.16, "parting_B2–H3_Å": 2.98, "bonded": "Cl to 1 Ru (×2); B to 3 Ru; H to 3 Ru"}}, "at_the_top": {"bonds_to_the_slab_Å": {"Cl1–Ru(s)": [2.49], "B2–Ru(s)": [2.07, 2.27, 2.28], "H3–Ru(s)": [1.64], "Cl4–Ru(s)": [2.49]}, "own_bonds_Å": {"Cl1–B2": 1.89, "B2–Cl4": 1.89}, "bader_charge_e": -0.41, "bader_charges_e": {"Cl1": -0.57, "B2": 0.86, "H3": -0.14, "Cl4": -0.57}, "work_function_eV": {"clean": 5.3, "with_it": 5.06}, "d_band_centre_of_the_bonded_atoms_when_clean_eV": -1.46, "largest_move_of_a_slab_atom_Å": 0.13, "wavenumbers_cm-1": "355i 48 97 108 189 197 280 296 361 563 611 1857", "structure_Å": "Cl1 0.00 0.00 2.52; B2 0.28 -1.60 1.56; H3 -1.46 -2.60 1.65; Cl4 1.53 -2.64 2.51; Ru(s) 0.43 0.12 0.06; Ru(s) -1.00 -2.34 0.10; Ru(s) 1.83 -2.32 0.06"}}, "notes": ["No barrier was sought between the gas and its adsorbed state."], "run_times": ["a search for a fragment's poses with the learned potential PET-MAD (68 atoms): 504 s on 16 vCPUs (Intel Xeon).", "a search for a step's saddles with the learned potential PET-MAD (68 atoms): 448 s on 16 vCPUs (Intel Xeon).", "rev-vdW-DF2 search for a saddle and its ends in our DFT code, with the learned potential PET-MAD choosing the steps (68 atoms): 320 s on 16 vCPUs (AMD EPYC).", "rev-vdW-DF2 relaxation of a slab in our DFT code (64 atoms): 29 s on 16 vCPUs (AMD EPYC).", "rev-vdW-DF2 single point on a slab in our DFT code, with a search for lower electronic states, 3 runs (64 to 68 atoms): 16 to 382 s each on 16 vCPUs (AMD EPYC, Intel Xeon).", "r²SCAN+rVV10 single point on a slab in our DFT code, with a search for lower electronic states, 2 runs (64 to 68 atoms): 130 to 139 s each on 16 vCPUs (AMD EPYC).", "optB88-vdW single point on a slab in our DFT code, with a search for lower electronic states, 2 runs (64 to 68 atoms): 32 to 61 s each on 16 vCPUs (AMD EPYC, Intel Xeon).", "RPBE single point on a slab in our DFT code, with a search for lower electronic states, 2 runs (64 to 68 atoms): 24 to 63 s each on 16 vCPUs (AMD EPYC).", "searches for saddles and their ends with a learned potential, and not DFT (68 atoms): 23 s on one shared H100.", "rev-vdW-DF2 force constants of an adsorbate by finite differences in our DFT code (68 atoms): 463 s on 16 vCPUs (Intel Xeon)."]}